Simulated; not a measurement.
{"material": "amorphous C₈₆B₈H₆ at 3.199 g/cm³", "family": "covalent amorphous films", "design": {"base": "C", "second": "H", "second_percent": 6, "third": "B", "third_percent": 8, "fourth": null, "fourth_percent": 0, "packing": 98}, "nominal_atomic_percent": {"B": 8.0, "C": 86.0, "H": 6.0}, "method": "Learned potentials (NEPs) cooled 6 melts of about 102 atoms (starting temperature 4000 K) at 8.8 to 140 K/ps, at the design's density. Of several coolings of each, the amorphous one of lowest energy was annealed by the learned potential PET-MAD. The amorphous ones were 6 from NEP89. r²SCAN+rVV10 then relaxed each glass's atoms at 0 K. Springs hindered gas molecules from forming while it was hot, and where there is Si they also hinder any O from bonding to C or H. The density is an input. So fast a quench leaves far more dangling bonds than a real film has, and the composition may really crystallise or unmix. VASP then calculated the cells in r²SCAN+rVV10 at one k-point, without spin. A cell counts as relaxed if no force is over 0.15 eV/Å. A learned potential proposes how the ions follow a strain or a field, and directions in which it slides are pinned. That can leave one cell's modulus a fifth too high. The moduli are Voigt's averages, an upper bound. Neighbours are counted within 0.4 Å of the sum of their covalent radii but not across four-membered rings, and their means are over the atoms other than hydrogen. The mean bond length averages each kind of bond's median, and leaves out bonds to hydrogen. The formation energy is from the elements' crystals and molecules, whose runs had their own cutoff and k-meshes, with no correction. The electrons' responses are plain r²SCAN's. The spectrum is of independent electrons on a finer mesh, with the empty bands raised by HSE06's shift. The index is at 633 nm, from ε∞ in a finite field, with that spectrum's dispersion. A defect's absorption can pull a cell's index below √ε∞.", "check_against_measurements": {"summary": "Against measurements on deposited films, at their measured densities, this method's mean error, and its root-mean-square error in a change, were: Young's modulus 15% high and 31% (9 cases, and 4 with no value); index 31% high and 76% (10 cases, and 7 with no value); dielectric constant κ 4% low and 23% (13 cases, and 1 with no value). Over amorphous materials of all sorts, they were 1% high and 2% for 50 bond lengths, and 1% high and 13% for 53 coordination numbers. The index did no better than predicting no change. No formation energy or thermal conductivity was compared.", "properties": {"Young's modulus": {"bar": "missed, with an error in a change of 31%, against a bar of 22% and 143% for predicting no change", "least_change_taken_as_resolved": "37%"}, "dielectric constant κ": {"bar": "missed, with an error in a change of 23%, against a bar of 15% and 40% for predicting no change", "least_change_taken_as_resolved": "27%"}, "mean bond length": {"bar": "missed, with an error in a change of 2.7% among films, against a bar of 2% and 22% for predicting no change", "least_change_taken_as_resolved": "4%"}, "mean coordination number": {"bar": "missed, with an error in a change of 13% (15% among films), against a bar of 10% and 69% for predicting no change", "least_change_taken_as_resolved": "17%"}}, "failed": {"refractive index": "an error in a change of 76%, against a bar of 3.5% and 18% for predicting no change"}}, "density_g_per_cm3": {"mean": 3.199, "standard_error": 0.0, "cells": 6}, "youngs_modulus_gpa": {"mean": 766.466, "standard_error": 6.651, "cells": 5}, "refractive_index": {"mean": 2.738, "standard_error": 0.047, "cells": 2}, "mean_coordination": {"mean": 3.872, "standard_error": 0.012, "cells": 6}, "mean_bond_length_angstrom": {"mean": 1.53, "standard_error": 0.001, "cells": 6}, "formation_energy_ev_per_atom": {"mean": 0.517, "standard_error": 0.015, "cells": 6}, "pressure_gpa": {"mean": 22.505, "standard_error": 1.237, "cells": 6}, "reuss_lower_bound_on_youngs_modulus_gpa": 746.069, "neighbours": {"B": {"B": {"number": 0.163, "median_distance_angstrom": 1.738}, "C": {"number": 3.653, "median_distance_angstrom": 1.593}, "H": {"number": 0.041, "median_distance_angstrom": 1.265}}, "C": {"B": {"number": 0.338, "median_distance_angstrom": 1.593}, "C": {"number": 3.467, "median_distance_angstrom": 1.517}, "H": {"number": 0.068, "median_distance_angstrom": 1.08}}, "H": {"B": {"number": 0.054, "median_distance_angstrom": 1.265}, "C": {"number": 0.973, "median_distance_angstrom": 1.08}}}, "notes_on_the_results": {"remarks": ["Cell 1 gave no response to a field. Its ε∞ was very uneven or far too large, as a level in the gap can make it, and is left out.", "Cell 3 gave no ions' response. The learned potential, which proposes the ions' moves, kept sliding into other minima.", "Cell 4 gave no response to a field. Its ε∞ was very uneven or far too large, as a level in the gap can make it, and is left out.", "Cell 6 gave no elastic constants. The learned potential, which proposes the ions' moves, kept sliding into other minima.", "HSE06's highest filled and lowest empty levels at Γ, which may be a defect's, lie 0.56, 1.53, 1.26, 0.88 eV apart in the cells. It puts the six levels on each side of the gap 0.81 eV further apart, on average, than r²SCAN does.", "The cells' own indices are 2.784, 2.691.", "These cells' mean spectrum absorbs at the index's wavelength (α is about 30,000 cm⁻¹), so that figure is the real part."]}, "run_times": ["melt and quenches on learned NEPs in LAMMPS, and an anneal on PET-MAD-S 1.6, 6 runs (101 to 107 atoms): 6,549 to 6,856 s each on 4 vCPUs (AMD EPYC).", "r²SCAN+rVV10 relaxation in VASP, 6 runs (101 to 107 atoms): 243 to 793 s each on 16 vCPUs (AMD EPYC, Intel Xeon).", "r²SCAN response to a field in VASP, 4 runs (101 to 102 atoms): 374 to 1,227 s each on 16 vCPUs (AMD EPYC, Intel Xeon).", "r²SCAN+rVV10 force constants in VASP, 2 runs (101 to 102 atoms): 456 to 496 s each on 16 vCPUs (AMD EPYC).", "r²SCAN+rVV10 elastic constants in VASP, 5 runs (101 to 107 atoms): 485 to 866 s each on 16 vCPUs (AMD EPYC, Intel Xeon).", "HSE06 levels in VASP, 4 runs (101 to 102 atoms): 43 to 85 s each on 16 vCPUs (AMD EPYC, Intel Xeon).", "r²SCAN optical spectrum in VASP, 4 runs (101 to 102 atoms): 158 to 276 s each on 16 vCPUs (AMD EPYC, Intel Xeon).", "r²SCAN+rVV10 force constants in VASP, with no result, 2 runs: 312 to 331 s each on 16 vCPUs (Intel Xeon).", "r²SCAN+rVV10 elastic constants in VASP, with no result: 475 s on 16 vCPUs (AMD EPYC)."]}